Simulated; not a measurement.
{"compound": "Ga2(C7H17N2)2Cl2H2", "formula": "C14H36Cl2Ga2N4", "g_per_mol": 470.8, "ligands_with_charges_guessed_from_their_bond_lengths": {"C7H17N2": "CN(C)CC(C)(C)C[NH-], bound by 2 N to 2 metal atoms", "Cl": "[Cl-], bound by 1 Cl", "H": "[H-], bound by 1 H"}, "crystal": "The start is a measured structure (at 173 K, Bing Luo et al., 2001, doi:10.1021/ic0008565; COD 4319186). As it's used here, it's in P2_1/c and is made of molecules, with 2 C14H36Cl2Ga2N4 in a primitive cell.", "method": "Plane-wave PAW DFT in VASP 6.6.1, at 520 eV, without spin–orbit coupling. rev-vdW-DF2 relaxed the crystal, with its cell and in its starting symmetry unless a mode at Γ proved clearly unstable, and the free molecule. r²SCAN-D4, r²SCAN+rVV10 and, in all but the dearest crystals, PBE0-D4 are single points on those structures. The compound is taken to stay this crystal and to evaporate whole: melting, other crystal forms, the loss of a ligand and decomposition weren't calculated, so a value doesn't show that it can be sublimed. Each molecule is in a cube that keeps it over 9 Å from its images, with a dipole correction. The crystal's k-mesh is 2×2×2 for its energies, in a primitive cell of 8.2×9.7×13.0 Å, and repeats over at least 10.5 Å for its relaxation. PBE0's exact exchange is cut off at 7 Å in both phases. No other size of molecule was tried in the vapour. Its vibrations weren't calculated, so it has no vapour pressure, and the crystal's stability is untested.", "known_errors": ["In a check against measurements, rev-vdW-DF2 met our marks for enthalpies and temperatures, but missed our mark for changes between like compounds. They're mostly halides, carbonyls, cyclopentadienyls and β-diketonates, with no amide or alkoxide. Some vibrations, single points and gases' shapes were redone after its first scores.", "On 69 measured crystals the enthalpy's mean error was 13% in rev-vdW-DF2, 13% in r²SCAN-D4, 19% in r²SCAN+rVV10 and 11% in PBE0-D4, with biases of +8%, +3%, +17% and +3%. Part of that is the measurements', as two of one compound differ by 13% on average, in the 39 that have several. In rev-vdW-DF2 the change between 92 like pairs was off by 14 kJ/mol (81% of its mean size), with the right sign in 40 of the 53 changes of 10 kJ/mol or more.", "On 29, the kelvins at which a measured pressure is reached were off by 8%, 12%, 8% and 12%, in that order of methods, and the pressures by a mean 1.0, 1.6, 1.0 and 1.7 powers of ten. For the 16 metal-organics, hypothetical packings included, log10 of the calculated pressure over the measured one averaged +1.2, +1.9, +0.1 and +2.4, and 9 M(acac)3's entropies of sublimation were 12 to 20% too high, which r²SCAN+rVV10's high enthalpies offset.", "Hypothetical packings were off by 24% in 25 enthalpies and 15% in 6 temperatures, in rev-vdW-DF2. The worst temperature, ZrBr4's, was off by -44%.", "A second DFT program, our DFT code, repeated 44 early crystals' static energies on the same structures. It differed by a mean 1.5% in r²SCAN+rVV10, but was always lower in rev-vdW-DF2: by 4 to 7% for compounds with carbon, and by up to 18% for halides.", "In small crystals, 680 eV (six tested) or finer grids (five) moved the static energies by 0.6% at most. Another 3 Å on the least vacuum and the mesh's least repeat (eleven) moved them by up to 0.3%, or 2% in SbI3. A larger cell for the vibrations moved six crystals' entropies by up to 1.6%, and their lowest optical modes by up to 7%, but in 39 whose first cell had forces of over 0.04 eV/Å it moved the entropy by up to 6%, and in 17 of those a low mode by 10 to 58%. ", "For a random 30 early molecules of over 35 atoms, a longer search of the gas's shapes, from another seed, gained at most 0.6 kJ/mol (0.3% of the static energy). "], "spin": {"net_unpaired_electrons": "0", "about": "No other spin of the crystal's own molecule was calculated. The monomer's spin was chosen separately."}, "sublimation": [{"change": "Ga2(C7H17N2)2Cl2H2, crystal → Ga2(C7H17N2)2Cl2H2, gas", "static_energy_kJ_per_mol": {"rev-vdW-DF2": 153.0, "r²SCAN-D4": 139.8, "r²SCAN+rVV10": 158.4, "PBE0-D4": 135.7, "range": "22.7 kJ/mol, 15% of their mean size"}, "enthalpy_at_298_K_kJ_per_mol_guessed_as_2RT_less": {"rev-vdW-DF2": 148.1, "r²SCAN-D4": 134.8, "r²SCAN+rVV10": 153.4, "PBE0-D4": 130.7, "range": "22.7 kJ/mol, 16% of their mean size"}}, {"change": "1/2 Ga2(C7H17N2)2Cl2H2, crystal → GaC7ClH18N2 (the monomer), gas", "static_energy_kJ_per_mol": {"rev-vdW-DF2": 127.7, "r²SCAN-D4": 124.7, "r²SCAN+rVV10": 135.0, "PBE0-D4": 124.7, "range": "10.3 kJ/mol, 8% of their mean size"}, "enthalpy_at_298_K_kJ_per_mol_guessed_as_2RT_less": {"rev-vdW-DF2": 122.7, "r²SCAN-D4": 119.7, "r²SCAN+rVV10": 130.1, "PBE0-D4": 119.8, "range": "10.4 kJ/mol, 8% of their mean size"}}], "parts_of_the_first_static_energy_kJ_per_mol": {"parting_the_rigid_molecules_in_rev-vdW-DF2": 156.7, "their_relaxing_in_the_gas_in_rev-vdW-DF2": -3.7, "the_D4_term_of_r²SCAN-D4": 87.4, "the_D4_term_of_PBE0-D4": 137.8}, "in_rev-vdW-DF2": {"mean_bonds_Å": {"measured": {"Ga–Cl": 2.248, "Ga–N": 2.129}, "relaxed_crystal": {"Ga–Cl": 2.274, "Ga–N": 2.144}, "gas": {"Ga–Cl": 2.25, "Ga–N": 2.166}}, "crystal": {"density_g_per_cm3": 1.51, "short_contacts_between_molecules_Å": {"C···C": 3.38, "Cl···H": 2.9, "H···H": 2.33, "Ga···C": 4.22}, "space_group": "P2_1/c", "hall_symbol": "-P 2ybc", "cell_Å_and_degrees": [9.734, 8.199, 12.985, 90.0, 91.957, 90.0], "fractional_sites": "Ga 0.3893 0.5949 0.0556; Cl 0.2221 0.6291 0.9310; N 0.2242 0.5063 0.1685; N 0.4551 0.3669 0.0528; C 0.3164 0.1187 0.1991; C 0.1433 0.0806 0.0567; C 0.2457 0.2031 0.1058; C 0.1164 0.6321 0.1753; C 0.2933 0.4918 0.2708; C 0.1572 0.3524 0.1333; C 0.3511 0.2434 0.0237; H 0.2445 0.1005 0.2619; H 0.4059 0.1853 0.2317; H 0.3530 0.9972 0.1759; H 0.0656 0.0440 0.1121; H 0.1962 0.9694 0.0314; H 0.0880 0.1343 0.9893; H 0.0636 0.6472 0.0998; H 0.1638 0.7485 0.1995; H 0.0403 0.5964 0.2328; H 0.3864 0.4168 0.2678; H 0.2235 0.4369 0.3268; H 0.3219 0.6143 0.2987; H 0.0950 0.3855 0.0639; H 0.0836 0.3143 0.1924; H 0.4029 0.1280 0.0025; H 0.2956 0.2872 0.9533; H 0.5055 0.3332 0.1203; H 0.4259 0.7359 0.1338"}, "gas": {"Ga2(C7H17N2)2Cl2H2": {"search": "The learned potential OrbMol-v2 relaxed 16 shaken starts, with any groups turned, and no other isomer tried. DFT relaxed the shape that it has in the crystal's start, and the potential's lowest. They ended within 0.3 kJ/mol.", "ligand_atoms_at_bonding_distance": "Ga has 1 Cl and 1 H and 3 N (×2)", "dipole_D": 0.0, "structure_Å": "Ga -1.114 -0.865 0.550; Ga 1.114 0.865 -0.550; Cl -2.723 0.645 0.992; Cl 2.723 -0.645 -0.992; N -2.723 -2.216 -0.623; N 2.723 2.216 0.623; N -0.399 -0.443 -1.241; N 0.399 0.443 1.241; C -1.559 -1.929 -3.720; C -3.243 -0.108 -3.806; C 1.559 1.929 3.720; C 3.243 0.108 3.806; C -2.323 -0.907 -2.861; C 2.323 0.907 2.861; C -3.828 -2.497 0.310; C -2.045 -3.482 -0.931; C 3.828 2.497 -0.310; C 2.045 3.482 0.931; C -3.276 -1.535 -1.816; C 3.276 1.535 1.816; C -1.345 0.104 -2.225; C 1.345 -0.104 2.225; H -2.228 -2.730 -4.073; H -0.718 -2.405 -3.197; H -1.139 -1.425 -4.606; H -3.965 -0.771 -4.309; H -2.649 0.395 -4.584; H -3.808 0.661 -3.256; H 2.228 2.730 4.073; H 0.718 2.405 3.197; H 1.139 1.425 4.606; H 3.965 0.771 4.309; H 2.649 -0.395 4.584; H 3.808 -0.661 3.256; H -4.335 -1.561 0.572; H -3.418 -2.944 1.227; H -4.558 -3.202 -0.138; H -1.120 -3.308 -1.492; H -2.699 -4.156 -1.520; H -1.780 -3.980 0.012; H 4.335 1.561 -0.572; H 3.418 2.944 -1.227; H 4.558 3.202 0.138; H 1.120 3.308 1.492; H 2.699 4.156 1.520; H 1.780 3.980 -0.012; H -3.900 -0.718 -1.420; H -3.957 -2.240 -2.348; H 3.900 0.718 1.420; H 3.957 2.240 2.348; H -0.783 0.594 -3.045; H -1.928 0.896 -1.724; H 0.783 -0.594 3.045; H 1.928 -0.896 1.724; H 0.126 -1.222 -1.653; H -0.126 1.222 1.653; H -0.868 -2.127 1.442; H 0.868 2.127 -1.442"}, "GaC7ClH18N2 (the monomer)": {"search": "The learned potential OrbMol-v2 relaxed 32 shaken starts, with its groups turned and its ligands swung about the metal. DFT relaxed the shape that it has in the crystal's start, and the potential's lowest. The second ended lower, by 5.7 kJ/mol.", "net_unpaired_electrons": 0, "ligand_atoms_at_bonding_distance": "Ga has 1 Cl and 1 H and 2 N", "dipole_D": 4.76, "structure_Å": "Ga 0.417 -0.352 1.235; Cl -1.389 0.741 1.963; N 1.568 0.738 0.242; N -0.427 -1.216 -0.494; C 1.421 0.345 -2.764; C -0.495 1.941 -2.730; C 0.890 1.656 -0.673; C 0.292 0.916 -1.892; C -1.678 -1.939 -0.159; C 0.553 -2.187 -1.034; C -0.771 -0.127 -1.468; H 2.293 1.213 0.780; H 1.909 1.167 -3.312; H 1.043 -0.372 -3.511; H 2.193 -0.141 -2.154; H -0.924 1.474 -3.632; H 0.174 2.751 -3.060; H -1.316 2.391 -2.151; H 1.613 2.397 -1.062; H 0.073 2.234 -0.188; H -2.395 -1.236 0.283; H -1.454 -2.727 0.573; H -2.108 -2.397 -1.068; H 0.217 -2.569 -2.014; H 0.639 -3.026 -0.331; H 1.532 -1.708 -1.135; H -1.601 0.421 -0.994; H -1.170 -0.618 -2.381; H 0.884 -1.524 2.139"}}}, "run_times": ["r²SCAN single point on a molecule, to choose its spin, in VASP, 2 runs (29 to 58 atoms): 63 to 84 s each on 16 vCPUs (AMD EPYC).", "rev-vdW-DF2 relaxation of a crystal and its cell in VASP (116 atoms): 247 s on 16 vCPUs (AMD EPYC).", "single points on a crystal, up to r²SCAN+rVV10, in VASP (116 atoms): 749 s on 16 vCPUs (AMD EPYC).", "single points on a crystal, up to PBE0, in VASP (116 atoms): 4,260 s on 16 vCPUs (AMD EPYC).", "rev-vdW-DF2 single point on a molecule in its crystal's shape, in VASP (58 atoms): 165 s on 16 vCPUs (Intel Xeon).", "a search of a molecule's shapes, with the learned potential OrbMol-v2, 3 runs (29 to 58 atoms): 59 to 122 s each on 8 vCPUs (AMD EPYC, Intel Xeon).", "rev-vdW-DF2 relaxation of a molecule in VASP, 4 runs (29 to 58 atoms): 243 to 1,553 s each on 16 vCPUs (AMD EPYC, Intel Xeon).", "single points on a molecule, up to r²SCAN+rVV10, in VASP, 2 runs (29 to 58 atoms): 249 to 658 s each on 16 vCPUs (AMD EPYC, Intel Xeon).", "single points on a molecule, up to PBE0, in VASP, 2 runs (29 to 58 atoms): 77 to 1,078 s each on 16 vCPUs (AMD EPYC)."]}